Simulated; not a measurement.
{"formula": "CsK2TlCl4", "space_group": "P2/m", "property": "effective masses", "method": {"name": "r²SCAN+rVV10 without spin–orbit coupling or phonons, as the bare bands' conductivity masses, averaged over each edge's carriers at 300 K", "program": "The DFT code and BoltzTraP2 26.3.1"}, "notes": ["A carrier's mass is the harmonic mean over directions.", "The distance to the next band is the least at one k-point, among the states within 0.1 eV of the edge.", "Spin–orbit coupling on its heavy atoms can change the masses markedly.", "Coordinates of k are in the reciprocal axes of the conventional cell.", "The remaining notes are on the crystal's structure and ground state.", "Without spin–orbit coupling, the gap in r²SCAN+rVV10 of a halide of Tl or Pb is typically about 10% too narrow.", "With spin–orbit coupling a gap in r²SCAN+rVV10 is usually too narrow, so it needn't be nearer the real one than the gap without."], "caution": "Some of these results are doubtful; see the notes after them.", "structure": {"cell": {"a": 7.825, "b": 4.514, "c": 7.988, "beta": 108.98}, "sites": [["Cs", "1a", 0, 0, 0], ["K", "1f", 0, 0.5, 0.5], ["K", "1g", 0.5, 0, 0.5], ["Tl", "1e", 0.5, 0.5, 0], ["Cl", "2m", 0.2548, 0, 0.7343], ["Cl", "2n", 0.2686, 0.5, 0.2736]], "relaxed_in": "r²SCAN+rVV10", "starting_structure": "a calculated one from the Alexandria database"}, "values": {"electron_mass_mₑ": 0.76, "electron_masses_by_direction_mₑ": {"along b": 0.6, "at 19° from c": 0.78, "at 19° from the normal to the bc plane": 1.0}, "electron_density_of_states_mass_mₑ": 0.74, "effective_density_of_conduction_states_at_300_K_per_cm3": 1.6e+19, "conduction_bottom_at": "zone-boundary point k = (0.5, 0, 0)", "distance_to_the_next_conduction_band_eV": 0.84, "hole_mass_mₑ": 3.6, "hole_masses_by_direction_mₑ": {"at 2° from the normal to the ab plane": 1.8, "along b": 6.3, "at 2° from a": 10}, "hole_density_of_states_mass_mₑ": 4.4, "effective_density_of_valence_states_at_300_K_per_cm3": 2.3e+20, "valence_top_at": "zone-boundary point k = (0, 0, 0.5)", "distance_to_the_next_valence_band_eV": 0.59}, "ground_state": {"method": "r²SCAN+rVV10", "program": "dft", "energy_above_hull_meV_per_atom": 32, "magnetic_order": "none"}, "notes_on_the_results": {"on_the_method": {"known_error": "We have no test on bands as narrow as its holes', whose masses depend strongly on the functional, and whose real carriers often hop as small polarons."}}, "run_times": {"this_property": ["r²SCAN+rVV10 single point with band energies, 5 runs (8 atoms, 32 k-points): from 4 s (bands at 256 k-points) to 29 s (bands at 295 k-points) on 16 vCPUs, summing to 52 s.", "BoltzTraP2, band interpolation and Boltzmann transport (8 atoms, 2 bands, 583 irreducible k-points): 5 s on 4 vCPUs (AMD EPYC).", "Together these used 14 vCPU-minutes."]}}